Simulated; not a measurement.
{"formula": "Ce2SnAt2", "space_group": "R-3m", "property": "orbital make-up of the electronic states", "method": {"name": "r²SCAN+rVV10, with Löwdin's projections of the states", "program": "our DFT code", "known_error": "In our tests on 61 crystals, our DFT code and VASP agreed within 0.05 eV on a centre and 1 point on a share nine times in ten, but another choice of orbitals often changes a share by 10 to 60% of itself, and typically moves a centre by 0.1 eV, or by 0.3 for an early metal's d and 0.7 for a metal's p."}, "notes": ["Our DFT code projects the states on free atoms' orbitals, made orthogonal by Löwdin's method, and our own script averages over energy, so counts and shares are approximate.", "A shell's centre is the mean energy of the middle 80% of its filled states, over all its element's atoms, and its marks are the means around their 10% and 90% points. Its count includes its share of the bonds, so a formally empty shell has one too.", "Energies are from the valence-band top, and states are counted down to −12 eV, or −17 for Ce 5d, Sn 5s, Sn 5p and At 6p. A shell may have gaps between its marks, so its centre is a mean and needn't be a level. Weight in a distant band can pull a mark far out, and the centre too.", "The shares of the highest filled and the lowest empty state are means over any states that are degenerate with them. Those within 0.3 eV can differ, since a flatter band nearby can outweigh that state.", "The rest of the states lies in shells that aren't named, such as most elements' outer s, or in no orbital, as between the atoms. Most metals' empty p shells aren't projected on, so their neighbours' counts and shares take in part of that weight.", "The d shell of Ce is wide enough to take in part of the neighbours' states, so its weight in the filled states can be too high.", "These states are calculated without spin–orbit coupling, which would split At 6p, Ce 4f and Sn 5p, and could mix or swap the make-up of the band edges.", "The remaining notes are on the crystal's structure and ground state.", "Nearly all the compounds of At from which the hull is built are copies of like elements' compounds, so a missing competing phase is likelier than usual.", "r²SCAN leaves the 4f electron of trivalent Ce at the Fermi level, which can make an insulator a metal. A partly filled 4f shell has several states in r²SCAN, and a calculation can end in one that is up to 0.1 eV per atom above the lowest. Spin–orbit coupling, left out unless a result names it, is strong in At. In our r²SCAN tests it raised four astatides' formation energies by 0.2 eV per At atom, lowered KAtF₄'s by as much, and narrowed the astatides' gaps by up to 0.9 eV.", "Beside the open 4f shell of trivalent Ce, Eu or Yb, the gap in r²SCAN+rVV10 usually opens at the 4f levels, and was 4 to 8 times too narrow in our tests on five oxides.", "With spin–orbit coupling a gap in r²SCAN+rVV10 is usually too narrow, so it needn't be nearer the real one than the gap without.", "r²SCAN+rVV10 can choose the wrong magnetic order, or give one to a crystal that really has none."], "caution": "The crystal's structure or ground state is in some doubt; see the notes after the results.", "structure": {"cell": {"a": 4.593, "c": 33.262}, "sites": [["Ce", "6c", 0, 0, 0.3867], ["Sn", "3a", 0, 0, 0], ["At", "6c", 0, 0, 0.2175]], "relaxed_in": "r²SCAN+rVV10", "starting_structure": "a guess, made by putting other elements into another crystal's structure, with its cell estimated from like compounds, by learned potentials and a fit to DFT's volumes"}, "values": {"filled_shells": {"Ce 5d": {"electrons_per_atom": 1.8, "centre_eV": -1.93, "lower_mark_eV": -6.2, "upper_mark_eV": -0.3}, "Ce 4f": {"electrons_per_atom": 1.2, "centre_eV": -0.07, "lower_mark_eV": -0.7, "upper_mark_eV": 0.0}, "Sn 5s": {"electrons_per_atom": 1.4, "centre_eV": -6.28, "lower_mark_eV": -6.6, "upper_mark_eV": -5.5}, "Sn 5p": {"electrons_per_atom": 3.1, "centre_eV": -0.76, "lower_mark_eV": -1.6, "upper_mark_eV": -0.3}, "At 6p": {"electrons_per_atom": 5.2, "centre_eV": -3.17, "lower_mark_eV": -4.0, "upper_mark_eV": -2.4}}, "shares_within_0.3_eV_of_the_valence_band_top_percent": {"Ce 4f": 71, "Sn 5p": 14, "Ce 5d": 13, "At 6p": 2, "the rest": 1}, "shares_within_0.3_eV_of_the_conduction_band_bottom_percent": {"Ce 5d": 77, "Ce 4f": 15, "At 6p": 3, "Sn 5p": 2, "the rest": 3}, "shares_of_the_highest_filled_state_percent": {"Ce 4f": 98, "Sn 5p": 1, "Ce 5d": 1}, "shares_of_the_lowest_empty_state_percent": {"Ce 5d": 92, "At 6p": 3, "Ce 4f": 2, "the rest": 3}}, "ground_state": {"method": "r²SCAN+rVV10", "program": "our DFT code", "energy_above_hull_meV_per_atom": 0, "magnetic_order": "antiferromagnetic", "kind_of_order_is_decided_in_this_method": false}, "notes_on_the_results": {"notes": ["The remaining notes are on the crystal's structure and ground state.", "One compound that might be among its lowest competing phases, Ce₁₁Sn₁₀ (structure by analogy, space group I4/mmm, with 42 atoms in its primitive cell), went uncalculated, so the energy above the hull may be too low.", "The magnetic order is undecided, since the states that were compared may fill their orbitals differently."]}, "run_times": {"this_property": ["Our DFT code, r²SCAN+rVV10 single point with density of states (10 atoms, 84 k-points, 420-point k-mesh for the density of states, spin-polarised): 6.1 min on 16 vCPUs (Intel Xeon)."]}}